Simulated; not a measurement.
{"formula": "SnSe2", "space_group": "P-3m1", "property": "point defect", "of": {"defect": "Nb on Sn's site"}, "method": {"name": "HSE06 supercell at one k-point, with the atoms held where r²SCAN+rVV10 left them after a search in PBEsol, and corrected for its size, with a higher spin's energy counted from its closed shell's by a second code", "program": "VASP 6.6.1, with our DFT code for the band gap and the permittivities, our DFT code for the energy of a higher spin against its closed shell, and pydefect 0.10.1 for the correction", "known_error": "Twenty donors' levels were 0.13 eV from measured ones on average, but the eight deeper than 0.1 eV were 0.3 off and the worst 1.2. None of those checks against measurement had a state whose energy was counted from its closed shell's by a second code, as one is here."}, "notes": ["Charges from +1 to −1 were calculated, in a supercell of 54 atoms whose images lie 11.5 Å apart. There, at one mean-value k-point, away from Γ, VASP relaxed nine defect structures with PBEsol, and then, with r²SCAN+rVV10, the best at each charge that the defect held. A relaxation stops, often at its first step in the second functional, once it is predicted to gain under 4 meV more in the first or 8 meV in the second, and that gain is counted. One that runs out of steps may have up to 50 meV left. The size correction (after Kumagai and Oba) uses a static permittivity of 8 to 21 by axis.", "Where Nb has a partly filled d or f shell, its levels are less sure, since its structures and spins are r²SCAN's, and a hybrid too can misplace such a shell."], "caution": "The crystal's structure or ground state is in some doubt; see the notes after the results.", "values": {"host_band_gap_eV": 1.3, "stable_charges": [1, 0, -1], "transition_levels": [{"charges": "+1/0", "above_valence_band_eV": 0.65, "below_conduction_band_eV": 0.65}, {"charges": "0/-1", "above_valence_band_eV": 1.19, "below_conduction_band_eV": 0.12}]}, "structure": {"cell": {"a": 3.825, "c": 6.232}, "sites": [["Sn", "1a", 0, 0, 0], ["Se", "2d", "1/3", "2/3", 0.2529]], "relaxed_in": "r²SCAN+rVV10", "starting_structure": "a measured one from the Crystallography Open Database"}, "ground_state": {"method": "r²SCAN+rVV10", "program": "our DFT code", "energy_above_hull_meV_per_atom": 0, "magnetic_order": "none"}, "notes_on_the_results": {"notes": ["VASP then ran HSE06 on four of the defect's structures and on the perfect cell, with the atoms held. Those are the states that were stable in r²SCAN or might become so, and the hybrid hasn't tested any other charge. The valence-band top is the perfect cell's highest level, moved by r²SCAN's step from its k-point to the true top, and the gap of 1.3 eV is HSE06's by our DFT code. These values leave out spin–orbit coupling.", "As the Fermi level rises through the gap, the defect's charge goes from +1 to 0, then −1. (+1/0) lies 0.65 eV above the valence-band top and 0.65 eV below the conduction-band bottom. (0/−1) lies 1.19 eV above the valence-band top and 0.12 eV below the conduction-band bottom.", "At a charge of +1, it has 6 Se at 2.45 to 2.84 Å, where Sn had 6 Se at 2.71 Å, and lies 0.6 Å off the site. At a charge of 0, with one unpaired electron and 61% of the atoms' spin on one Nb, it has 6 Se at 2.49 to 2.79 Å, where Sn had 6 Se at 2.71 Å, and lies 0.4 Å off the site. At a charge of −1, with two unpaired electrons and 59% of the atoms' spin on one Nb, it has 6 Se at 2.60 to 2.69 Å, where Sn had 6 Se at 2.71 Å.", "Where a closed shell's last filled and first empty orbitals lay close in energy and were at least partly localised, our DFT code relaxed it in r²SCAN+rVV10 both without spin and as a triplet. For the charge of −1, where they lay 0.32 eV apart, the triplet was then relaxed in VASP too, and there it lies 0.06 eV lower than the closed shell, and so takes its place. So the spin at −1 is unsure in r²SCAN+rVV10. Our DFT code then ran HSE06 on both spins, each held at its own structure in r²SCAN+rVV10. The higher spin's energy is VASP's for the closed shell plus our DFT code's difference, and its atoms' spins are our DFT code's, by Hirshfeld's partition. In HSE06 the triplet at −1 is 0.20 eV lower than the closed shell, and takes its place. No state with opposed spins and no net moment was sought.", "Each charge's spin was chosen in PBEsol, unless a triplet was run as above, and at a k-point that splits degenerate levels, so a higher one may be the true one. Only the nearest neighbours are listed, so longer bonds may be left out.", "The remaining notes are on the crystal's structure and ground state.", "At its size, the gap in r²SCAN+rVV10 is typically 20 to 40% too narrow, by our tests, and can be under half the real one."]}, "run_times": {"this_property": ["Our DFT code, r²SCAN single point, 2 runs (3 atoms): 4 s (144 k-points) and 5 s (576 k-points) on 4 vCPUs (AMD EPYC).", "Our DFT code, r²SCAN single point with band energies, 4 runs (3 atoms): from 4 s (320 k-points, bands at 36 k-points) to 6 s (320 k-points, bands at 192 k-points) on 4 vCPUs (AMD EPYC), summing to 19 s.", "Our DFT code, HSE06 single point with band energies (3 atoms, 240 k-points, bands at 5 k-points): 42 s on 16 vCPUs (AMD EPYC).", "Our DFT code, r²SCAN DFPT Γ-point phonons, permittivity and Born charges with their ground state (3 atoms, 320 k-points, 320-point k-mesh for the density and further k-points of its own for the field's response): 48 s on 4 vCPUs (AMD EPYC).", "pydefect, finite-size charge corrections, 21 runs: 2 to 3 s each on 4 vCPUs (AMD EPYC), summing to 49 s.", "Our DFT code, r²SCAN+rVV10 relaxation of a supercell's atoms, to compare its spins, 2 runs (54 atoms, 1 k-point): 95 s (4 steps) and 6.6 min (spin-polarised, 7 steps) on 4 vCPUs (Intel Xeon).", "Our DFT code, HSE06 single point of a supercell, to compare its spins, 2 runs (54 atoms, 1 k-point): 1.8 min and 5.0 min (spin-polarised) on 4 vCPUs (Intel Xeon).", "Its runs, timed or not, include those on the perfect crystal, and the semilocal search for the defect's structures."]}}